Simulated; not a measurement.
{"formula": "FeWO4Cl", "space_group": "P4/nmm", "property": "effective masses", "method": {"name": "r²SCAN+U+rVV10 without spin–orbit coupling or phonons, as the bare bands' conductivity masses, averaged over each edge's carriers at 300 K", "program": "The DFT code and BoltzTraP2 26.3.1"}, "notes": ["A carrier's mass is the harmonic mean over directions.", "The distance to the next band is the least at one k-point, among the states within 0.1 eV of the edge.", "The masses are averaged over magnetic domains.", "Spin–orbit coupling on its heavy atoms can change the masses markedly.", "The moments are held in their order, which a real crystal may have lost at 300 K. Another order, even of nearly the same energy, can halve or double a heavy mass.", "These masses can depend strongly on the U, and with the same U two codes differed by a quarter in one of our tests. Real carriers in such a crystal may hop as small polarons, which are left out.", "The remaining notes are on the crystal's structure and ground state.", "In our tests on oxides, the gap in r²SCAN with a U missed measured ones by 0.5 eV on average, and was about as often too wide as too narrow.", "r²SCAN+U+rVV10 can choose the wrong magnetic order, or give one to a crystal that really has none."], "caution": "Some of these results are doubtful; see the notes after them.", "values": {"electron_mass_mₑ": 9.6, "electron_masses_by_direction_mₑ": {"in the ab plane": 7.1, "along c": 32}, "electron_density_of_states_mass_mₑ": 14, "effective_density_of_conduction_states_at_300_K_per_cm3": 1.3e+21, "distance_to_the_next_conduction_band_of_its_spin_eV": 0.0, "hole_mass_mₑ": 5.4, "hole_masses_by_direction_mₑ": {"in the ab plane": 4.6, "along c": 8.4}, "hole_density_of_states_mass_mₑ": 8.0, "effective_density_of_valence_states_at_300_K_per_cm3": 5.6e+20, "distance_to_the_next_valence_band_of_its_spin_eV": 0.0}, "structure": {"origin_choice": 2, "cell": {"a": 6.731, "c": 5.054}, "sites": [["Fe", "2c", 0.25, 0.25, 0.2647], ["W", "2a", 0.75, 0.25, 0], ["O", "8i", 0.25, 0.5374, 0.2076], ["Cl", "2c", 0.25, 0.25, 0.7144]], "relaxed_in": "r²SCAN+U+rVV10 (U = 2.5 eV on Fe and 3 eV on W)", "starting_structure": "a calculated one from the Materials Project"}, "ground_state": {"method": "r²SCAN+U+rVV10", "program": "dft", "energy_above_hull_meV_per_atom": 53, "magnetic_order": "antiferromagnetic"}, "notes_on_the_results": {"notes": ["The magnetic cell is twice as large as the crystal's primitive cell. That folds the bands, so the next band can be the same one, brought from another wavevector.", "The remaining notes are on the crystal's structure and ground state.", "The crystal's strongest bonds, judged by their lengths, formed layers before its relaxation, and now form a three-dimensional network."], "on_the_method": {"known_error": "We have no test on magnets or on bands as narrow as its electrons' and holes', whose masses depend strongly on the functional and the U, and whose real carriers often hop as small polarons."}}, "run_times": {"this_property": ["r²SCAN+U+rVV10 single point with band energies, 6 runs (28 atoms, 96 k-points, spin-polarised): from 20 s (bands at 1 k-point) to 2.1 min (bands at 320 k-points) on 16 vCPUs (AMD EPYC), summing to 7.6 min.", "BoltzTraP2, band interpolation and Boltzmann transport (28 atoms, 38 bands, 405 irreducible k-points): 10 s on 4 vCPUs (AMD EPYC).", "Together these used 2.0 vCPU-hours."]}}